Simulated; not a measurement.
{"material": "amorphous SiO₂/largely crystalline HfO₂ with an oxide layer of 75% Sn and 25% Y", "family": "dipole layers between amorphous silica and largely crystalline hafnia", "design": {"dopant": "Sn", "codopant": "Y", "share": 25}, "added_cations_1e14_per_cm2": {"Sn": 5.44, "Y": 1.81}, "method": "Learned potentials made this structure. NEP89 quenched the two films, and PET-MAD relaxed them, and then, with every mass set to 25 u, melted the middle of the stack at 5000 K, held it at 3200 K for 4.5 ps, cooled it to 1400 K in 9 ps and then to 100 K, and relaxed it. r²SCAN at 500 eV (PAW, Γ point, dipole correction) then relaxed it for up to 12 steps, towards 0.12 eV/Å. Atoms tagged 0 stayed where the potentials put them, and those tagged 2 moved as one body. The undoped stacks' and crystalline oxides' values were calculated beforehand in the DFT code, with the same PAW files. A threshold shift is the vacuum step of a blank, which is the same stack with a layer of HfO₂, less this stack's.", "check_against_measurements": "This method missed its check: for six elements, differences between mean shifts were 0.32 V off, where 0.25 was allowed and predicting no change gives 0.44. That supports a large change's direction, and not its size. The other quantities are unchecked. No measured shift was compared for Sn. Measured with Y alone, in other stacks: −0.14 V for 0.1 nm of its oxide, and −0.22 V for 0.7 nm (Zheng et al., IEEE Transactions on Electron Devices, 2022).", "limits": "There is no silicon channel, gate metal or fixed charge, and the layer was put at the interface by hand. The potentials have no explicit long-range electrostatics. PET-MAD's energies favour large dipoles more than r²SCAN's do, so it probably exaggerates differences between layers. The slab's free faces can set its gap. The melt's height is fixed by an assumed volume for each oxide, which the added thickness mostly repeats.", "note": "This is one small glass. Its step scatters from glass to glass by 0.6 to 1.2 V, depending on the layer, so only the mean of many is a prediction. A state's shares are as the DFT code divides it among the atoms, and another division would give other shares.", "zero_of_the_shifts": "The blank only adds HfO₂ to HfO₂, which should shift nothing, yet its vacuum step lies 0.26 ± 0.05 V from that of the stack with no layer, for an unknown cause. So the zero of these shifts is unsure by about that much, and those from the blank were mostly more negative than the measured ones. This layer's mean shift is negative from the blank and positive from the stack with no layer, so the calculation doesn't show which way it moves a threshold.", "threshold_shift_of_all_cells_V": {"mean": -0.056, "standard_error": 0.067, "cells": 123, "mean_from_the_stack_with_no_layer": 0.187}, "r2SCAN": {"vacuum_step_hafnia_less_silica_eV": -2.135, "slab_gap_eV": 3.117, "highest_filled_state_shares": {"Si": 0.01, "O": 0.96, "Hf": 0.01, "Sn": 0.03, "Y": 0.0}, "lowest_empty_state_shares": {"Si": 0.03, "O": 0.59, "Hf": 0.02, "Sn": 0.35, "Y": 0.01}, "threshold_shift_V": 0.113, "largest_force_left_eV_per_angstrom": 0.116, "dopants": {"Sn": {"effective_coordination_number": 4.29, "oxygen_bond_angstrom": 1.987, "share_of_its_oxygens_on_Si": 0.43, "share_of_its_oxygens_on_Hf": 0.33}, "Y": {"effective_coordination_number": 4.54, "oxygen_bond_angstrom": 2.242, "share_of_its_oxygens_on_Si": 0.3, "share_of_its_oxygens_on_Hf": 0.4}}, "Si_O_Si_bridges": 41, "oxygens_on_one_Si": 14, "O_O_bonds": 0}, "structure_from_the_learned_potentials": {"cell_angstrom": [10.5, 10.5, 30.0], "elements": "Si O Si O Si O Si Si O O O Si O Si O O O Si O O O O Si O Si O O O O Si O O O O O O Si Si Si Si Si O O O O O Si O O O O O O O O O Si O O O Si Si O O O Si O Si O O Si Si O O Hf Hf O O Hf O Hf O O O O Hf Hf O Hf O Hf O O Hf O O O O O Hf O Hf O O O O Hf O O O O Hf O O Hf O O Hf Hf O O Hf O Hf Hf O Hf O O O Hf O O O Hf O O O O O O Hf Hf O O O O Sn Sn Sn Sn O O O O Sn O Y O Y O O O O Sn O O", "tags": "01010000111111011111110110011001001011101000011110000010000101001101001012122112212112211222111221112121111122121111221112221212122122122212122211111111111111111111111", "positions_angstrom": [[3.743, 9.258, 7.561], [9.033, 2.664, 18.678], [0.996, 9.025, 6.719], [3.218, 2.411, 11.006], [5.669, 6.847, 7.727], [3.729, 0.395, 7.774], [1.188, 6.043, 6.4], [9.689, 3.949, 6.168], [8.512, 9.388, 12.95], [2.777, 3.552, 14.365], [7.664, 3.661, 12.813], [8.669, 1.503, 9.625], [10.48, 8.755, 14.721], [1.987, 5.452, 10.598], [6.398, 7.084, 9.152], [7.178, 7.132, 13.225], [5.353, 9.716, 14.336], [0.008, 4.799, 19.34], [0.556, 4.721, 10.148], [8.816, 0.497, 10.879], [4.545, 1.588, 13.605], [2.261, 5.248, 12.176], [3.985, 4.706, 6.521], [8.68, 1.379, 13.403], [5.117, 0.128, 13.051], [5.349, 4.508, 5.595], [6.988, 3.467, 7.429], [8.35, 2.98, 10.323], [3.896, 10.016, 12.126], [10.188, 5.199, 8.834], [9.614, 4.097, 7.796], [1.67, 0.688, 12.889], [8.946, 6.193, 9.118], [3.477, 3.138, 6.76], [1.711, 7.038, 10.249], [4.702, 2.614, 8.841], [8.226, 2.786, 14.083], [8.45, 7.836, 12.542], [4.242, 3.378, 10.195], [4.295, 1.884, 7.457], [7.25, 3.8, 11.25], [2.595, 9.152, 6.412], [4.532, 5.652, 7.772], [8.241, 4.316, 5.463], [0.747, 9.041, 8.33], [3.325, 4.729, 9.93], [0.665, 7.683, 13.777], [8.165, 7.838, 10.942], [9.925, 7.181, 12.82], [8.18, 1.117, 6.425], [0.695, 7.567, 6.053], [9.844, 1.242, 8.434], [0.072, 10.287, 6.231], [0.232, 5.026, 5.582], [1.593, 9.634, 10.735], [2.716, 5.594, 5.996], [6.854, 4.629, 6.278], [5.634, 1.477, 6.644], [7.288, 1.22, 8.836], [5.657, 3.492, 11.011], [9.772, 1.103, 6.783], [8.106, 0.303, 12.344], [5.046, 8.304, 7.224], [3.22, 8.6, 8.954], [7.338, 5.361, 10.918], [7.687, 6.626, 10.014], [6.85, 6.189, 6.787], [1.735, 8.525, 9.57], [0.929, 5.877, 8.011], [10.278, 2.436, 5.984], [2.265, 9.827, 12.196], [7.044, 1.832, 7.34], [6.597, 10.048, 18.843], [2.938, 3.048, 22.524], [5.314, 1.212, 18.978], [1.689, 6.54, 24.111], [5.792, 4.794, 24.534], [8.76, 7.217, 18.617], [2.715, 10.143, 20.389], [0.543, 4.791, 24.537], [1.69, 3.042, 24.11], [4.109, 1.255, 20.808], [8.187, 3.042, 22.525], [6.743, 1.283, 20.572], [9.533, 3.425, 14.847], [9.601, 8.29, 23.006], [6.939, 3.042, 24.111], [3.614, 2.645, 18.743], [2.687, 2.866, 20.473], [0.545, 8.291, 24.531], [4.352, 8.294, 23.006], [5.466, 10.044, 22.721], [3.689, 4.766, 20.649], [5.178, 4.866, 18.79], [2.138, 10.475, 15.91], [0.544, 1.293, 24.534], [8.186, 6.545, 22.524], [9.603, 10.02, 19.213], [6.241, 3.024, 18.799], [5.334, 8.32, 19.125], [2.986, 4.796, 24.483], [7.789, 6.551, 20.376], [0.215, 6.539, 22.721], [6.744, 8.291, 20.644], [4.035, 9.918, 18.814], [4.064, 8.318, 20.887], [7.923, 10.039, 20.421], [9.272, 8.171, 20.946], [0.217, 3.043, 22.72], [2.936, 10.042, 22.523], [0.922, 3.469, 19.636], [9.602, 4.79, 23.008], [7.421, 6.275, 15.901], [10.008, 4.904, 17.81], [10.476, 1.344, 19.347], [0.921, 6.14, 19.626], [8.236, 1.296, 24.482], [1.688, 10.041, 24.108], [10.496, 8.136, 19.198], [1.764, 0.499, 18.707], [4.511, 1.228, 16.803], [9.602, 1.293, 23.007], [5.794, 1.292, 24.536], [6.938, 6.543, 24.11], [7.753, 3.015, 20.276], [2.986, 8.292, 24.481], [2.762, 6.713, 20.42], [2.986, 1.294, 24.476], [3.892, 6.713, 18.836], [8.233, 4.794, 24.479], [4.352, 4.794, 23.007], [9.216, 1.368, 20.931], [8.237, 8.293, 24.483], [8.186, 10.044, 22.525], [2.492, 1.541, 17.166], [5.466, 3.043, 22.722], [2.937, 6.543, 22.524], [5.795, 8.295, 24.533], [1.461, 1.263, 20.924], [0.213, 10.042, 22.721], [4.108, 7.185, 14.807], [4.354, 1.292, 23.005], [6.94, 10.043, 24.112], [5.465, 6.545, 22.719], [1.904, 8.472, 13.017], [8.678, 9.483, 16.621], [4.93, 4.634, 16.923], [3.015, 5.568, 13.993], [5.979, 6.462, 14.596], [7.703, 7.865, 16.987], [0.151, 9.828, 16.3], [4.983, 4.876, 13.938], [1.584, 8.465, 20.431], [10.472, 1.22, 17.079], [9.346, 4.856, 20.54], [10.095, 3.238, 16.707], [1.348, 6.44, 14.567], [5.083, 3.046, 15.433], [6.747, 4.778, 20.578], [4.087, 9.289, 15.925], [6.474, 0.402, 12.193], [7.092, 2.638, 15.19], [6.402, 6.504, 18.807], [1.584, 3.212, 16.76], [2.803, 2.283, 12.884], [0.9, 8.493, 17.539], [5.734, 8.353, 17.045]]}, "structure_after_r2SCAN": {"cell_angstrom": [10.5, 10.5, 30.0], "elements": "Si O Si O Si O Si Si O O O Si O Si O O O Si O O O O Si O Si O O O O Si O O O O O O Si Si Si Si Si O O O O O Si O O O O O O O O O Si O O O Si Si O O O Si O Si O O Si Si O O Hf Hf O O Hf O Hf O O O O Hf Hf O Hf O Hf O O Hf O O O O O Hf O Hf O O O O Hf O O O O Hf O O Hf O O Hf Hf O O Hf O Hf Hf O Hf O O O Hf O O O Hf O O O O O O Hf Hf O O O O Sn Sn Sn Sn O O O O Sn O Y O Y O O O O Sn O O", "tags": "01010000111111011111110110011001001011101000011110000010000101001101001012122112212112211222111221112121111122121111221112221212122122122212122211111111111111111111111", "positions_angstrom": [[3.743, 9.258, 7.561], [8.539, 2.443, 18.808], [0.996, 9.025, 6.719], [3.225, 2.38, 11.011], [5.669, 6.847, 7.727], [3.729, 0.395, 7.774], [1.188, 6.043, 6.4], [9.689, 3.949, 6.168], [8.412, 9.368, 12.948], [2.582, 3.491, 14.4], [7.568, 3.672, 12.83], [8.659, 1.498, 9.633], [10.225, 8.626, 14.786], [1.97, 5.43, 10.589], [6.398, 7.084, 9.152], [7.127, 7.08, 13.19], [5.236, 9.695, 14.386], [-0.513, 4.559, 19.462], [0.539, 4.709, 10.146], [8.736, 0.49, 10.897], [4.389, 1.536, 13.634], [2.22, 5.185, 12.17], [3.985, 4.706, 6.521], [8.498, 1.355, 13.422], [5.004, 0.091, 13.084], [5.349, 4.508, 5.595], [6.988, 3.467, 7.429], [8.34, 2.972, 10.344], [3.789, 9.95, 12.176], [10.188, 5.199, 8.834], [9.614, 4.097, 7.796], [1.571, 0.704, 12.862], [8.946, 6.193, 9.118], [3.477, 3.138, 6.76], [1.725, 7.02, 10.255], [4.702, 2.614, 8.841], [8.0, 2.742, 14.104], [8.39, 7.824, 12.521], [4.23, 3.365, 10.194], [4.295, 1.884, 7.457], [7.227, 3.8, 11.248], [2.595, 9.152, 6.412], [4.532, 5.652, 7.772], [8.241, 4.316, 5.463], [0.747, 9.041, 8.33], [3.305, 4.708, 9.928], [0.527, 7.659, 13.817], [8.121, 7.85, 10.925], [9.862, 7.162, 12.777], [8.18, 1.117, 6.425], [0.695, 7.567, 6.053], [9.844, 1.242, 8.434], [0.072, 10.287, 6.231], [0.232, 5.026, 5.582], [1.539, 9.586, 10.75], [2.716, 5.594, 5.996], [6.854, 4.629, 6.278], [5.634, 1.477, 6.644], [7.288, 1.22, 8.836], [5.638, 3.505, 11.002], [9.772, 1.103, 6.783], [7.985, 0.278, 12.339], [5.046, 8.304, 7.224], [3.22, 8.6, 8.954], [7.347, 5.358, 10.92], [7.683, 6.62, 10.005], [6.85, 6.189, 6.787], [1.733, 8.507, 9.566], [0.929, 5.877, 8.011], [10.278, 2.436, 5.984], [2.155, 9.816, 12.223], [7.044, 1.832, 7.34], [6.116, 9.814, 18.974], [2.34, 2.812, 22.664], [4.831, 0.986, 19.143], [1.091, 6.303, 24.251], [5.194, 4.558, 24.675], [8.251, 6.95, 18.748], [2.176, 9.918, 20.521], [-0.056, 4.554, 24.677], [1.091, 2.806, 24.251], [3.559, 1.028, 20.964], [7.589, 2.805, 22.665], [6.205, 1.059, 20.715], [9.256, 3.356, 14.958], [9.003, 8.054, 23.147], [6.341, 2.806, 24.251], [3.159, 2.435, 18.894], [2.158, 2.624, 20.605], [-0.054, 8.054, 24.671], [3.753, 8.058, 23.146], [4.868, 9.807, 22.861], [3.128, 4.524, 20.818], [4.646, 4.623, 18.915], [1.772, 10.211, 16.09], [-0.054, 1.056, 24.674], [7.588, 6.309, 22.664], [9.079, 9.784, 19.359], [5.768, 2.796, 18.915], [4.785, 8.088, 19.243], [2.387, 4.559, 24.623], [7.231, 6.319, 20.503], [-0.383, 6.302, 22.861], [6.178, 8.052, 20.762], [3.545, 9.737, 18.978], [3.508, 8.082, 21.016], [7.397, 9.804, 20.559], [8.7, 7.942, 21.08], [-0.381, 2.806, 22.861], [2.337, 9.805, 22.663], [0.409, 3.237, 19.765], [9.004, 4.554, 23.148], [7.03, 6.135, 15.941], [9.571, 4.654, 17.911], [9.953, 1.11, 19.473], [0.376, 5.906, 19.788], [7.638, 1.059, 24.622], [1.09, 9.804, 24.248], [9.965, 7.905, 19.344], [1.282, 0.336, 18.844], [4.122, 1.036, 16.89], [9.004, 1.056, 23.147], [5.195, 1.056, 24.676], [6.339, 6.307, 24.25], [7.237, 2.791, 20.393], [2.388, 8.056, 24.621], [2.219, 6.475, 20.558], [2.388, 1.058, 24.616], [3.37, 6.459, 18.988], [7.635, 4.557, 24.619], [3.753, 4.557, 23.148], [8.668, 1.139, 21.059], [7.639, 8.057, 24.623], [7.588, 9.808, 22.666], [2.108, 1.302, 17.292], [4.867, 2.806, 22.862], [2.338, 6.306, 22.664], [5.196, 8.059, 24.674], [0.909, 1.023, 21.069], [-0.385, 9.805, 22.861], [3.999, 7.147, 14.639], [3.756, 1.056, 23.145], [6.342, 9.806, 24.252], [4.867, 6.308, 22.86], [1.748, 8.528, 13.125], [8.266, 9.172, 16.673], [4.443, 4.41, 17.058], [2.868, 5.496, 14.014], [5.84, 6.367, 14.425], [7.199, 7.646, 17.146], [-0.257, 9.598, 16.429], [4.819, 4.742, 13.983], [1.044, 8.236, 20.56], [9.964, 0.978, 17.199], [8.804, 4.61, 20.643], [9.699, 2.999, 16.814], [1.237, 6.418, 14.586], [4.8, 2.894, 15.55], [6.2, 4.549, 20.705], [3.832, 9.214, 15.849], [6.347, 0.354, 12.202], [6.808, 2.57, 15.15], [5.881, 6.278, 18.906], [1.178, 2.929, 16.801], [2.699, 2.297, 12.859], [0.388, 8.263, 17.708], [5.24, 8.175, 17.172]]}, "run_times": ["melt and quench of 2 cells with the learned potential PET-MAD, 64 runs (167 atoms): 2,192 to 5,399 s each on 4 vCPUs (AMD EPYC, Intel Xeon).", "r²SCAN relaxation, 127 runs (167 atoms): 117 to 1,279 s each on 16 vCPUs (AMD EPYC, Intel Xeon).", "HSE06 single point, 4 runs (167 atoms): 496 to 995 s each on 16 vCPUs (AMD EPYC, Intel Xeon)."]}